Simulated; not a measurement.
{"material": "amorphous SiO₂/largely crystalline HfO₂ with an oxide layer of 75% Gd and 25% B", "family": "dipole layers between amorphous silica and largely crystalline hafnia", "design": {"dopant": "B", "codopant": "Gd", "share": 75}, "added_cations_1e14_per_cm2": {"B": 1.81, "Gd": 5.44}, "method": "Learned potentials made this structure. NEP89 quenched the two films, and PET-MAD relaxed them, and then, with every mass set to 25 u, melted the middle of the stack at 5000 K, held it at 3200 K for 4.5 ps, cooled it to 1400 K in 9 ps and then to 100 K, and relaxed it. r²SCAN in VASP at 420 eV (PAW, Γ point, dipole correction) then relaxed it for up to 12 steps, towards 0.12 eV/Å. Atoms tagged 0 stayed where the potentials put them, and those tagged 2 moved as one body. A threshold shift is the vacuum step of a blank, which is the same stack with a layer of HfO₂, less this stack's. The learned potential is poor for open 4f shells, so it melted Y in place of Gd, and only the DFT relaxation tells the two apart. There Gd is trivalent, with its 4f electrons held in the core, so their levels are left out of the gap. Our DFT code has no PAW file of Eu, Gd or Yb with 4f in the core, so VASP calculated these cells. The undoped ones are our DFT code's.", "check_against_measurements": "This method missed its check: for six elements, differences between mean shifts were 0.32 V off, where 0.25 was allowed and predicting no change gives 0.44. That supports a large change's direction, and not its size. The other quantities are unchecked. No measured shift was compared for B. Measured with Gd alone, in other stacks: about −0.35 V from a cap of unknown dose, though +0.11 V without the gate's silicon overlayer (Caraveo-Frescas et al., Applied Physics Letters, 2012).", "limits": "There is no silicon channel, gate metal or fixed charge, and the layer was put at the interface by hand. The potentials have no explicit long-range electrostatics. PET-MAD's energies favour large dipoles more than r²SCAN's do, so it probably exaggerates differences between layers. The slab's free faces can set its gap. The melt's height is fixed by an assumed volume for each oxide, which the added thickness mostly repeats.", "note": "This is one small glass. Its step scatters from glass to glass by 0.6 to 1.2 V, depending on the layer, so only the mean of many is a prediction. A state's shares are of its weight inside VASP's PAW spheres, and another division would give other shares.", "zero_of_the_shifts": "The blank only adds HfO₂ to HfO₂, which should shift nothing, yet its vacuum step lies 0.26 ± 0.05 V from that of the stack with no layer, for an unknown cause. So the zero of these shifts is unsure by about that much, and those from the blank were mostly more negative than the measured ones.", "threshold_shift_of_all_cells_V": {"mean": -0.361, "standard_error": 0.087, "cells": 128, "mean_from_the_stack_with_no_layer": -0.096}, "r2SCAN": {"vacuum_step_hafnia_less_silica_eV": -0.27, "slab_gap_eV": 4.081, "highest_filled_state_shares": {"O": 0.91, "Si": 0.0, "Hf": 0.08, "B": 0.0, "Gd": 0.0}, "lowest_empty_state_shares": {"O": 0.21, "Si": 0.03, "Hf": 0.47, "B": 0.0, "Gd": 0.3}, "threshold_shift_V": -1.507, "largest_force_left_eV_per_angstrom": 0.162, "dopants": {"B": {"effective_coordination_number": 3.46, "oxygen_bond_angstrom": 1.427, "share_of_its_oxygens_on_Si": 0.0, "share_of_its_oxygens_on_Hf": 0.83}, "Gd": {"effective_coordination_number": 5.66, "oxygen_bond_angstrom": 2.303, "share_of_its_oxygens_on_Si": 0.5, "share_of_its_oxygens_on_Hf": 0.5}}, "Si_O_Si_bridges": 41, "oxygens_on_one_Si": 14, "O_O_bonds": 0}, "structure_from_the_learned_potentials": {"cell_angstrom": [10.5, 10.5, 30.0], "elements": "O O Si O Si Si Si O O O O Si O O O O O O O Si O Si O Si O Si Si O O Si O Si O O O O O Si O O Si O Si Si O O Si O O O O Si Si O O O Si O Si O O O O O O O O Si O Si Si O O O O O Hf O O Hf Hf Hf O O Hf O O O O O Hf O O Hf Hf Hf Hf O O O O O Hf O Hf O O O Hf O O O O O O O Hf Hf Hf Hf Hf O Hf Hf O O O O O O Hf O O Hf O O O Hf O O Hf O O O O B O Gd O Gd Gd O Gd Gd Gd O O O O B O O O O", "tags": "10101110010010010110101010010010010000111011101000000100111001110110001011212111111121122221121212111121122121122222111111212111111121111221111111111111111111111111", "positions_angstrom": [[3.68, 1.495, 10.333], [4.858, 1.587, 7.923], [4.941, 6.833, 9.807], [4.294, 5.002, 7.002], [0.237, 4.324, 11.716], [3.918, 1.202, 11.93], [1.503, 8.482, 12.908], [9.667, 4.363, 6.406], [8.791, 8.791, 8.549], [4.292, 10.116, 11.894], [9.619, 6.216, 8.069], [8.195, 3.984, 7.027], [4.093, 5.866, 10.79], [8.882, 0.385, 5.455], [7.023, 5.058, 6.67], [9.885, 3.455, 10.605], [2.601, 3.229, 6.19], [1.873, 8.904, 14.511], [7.442, 2.21, 10.672], [2.325, 1.642, 6.291], [3.318, 4.872, 13.046], [7.65, 1.052, 6.3], [0.009, 7.862, 13.0], [9.894, 7.629, 8.806], [2.744, 0.924, 15.447], [5.708, 5.776, 7.258], [1.197, 8.036, 6.53], [9.815, 5.487, 12.302], [0.794, 8.129, 8.127], [0.125, 5.529, 6.975], [5.592, 8.017, 10.683], [8.999, 10.402, 8.555], [2.305, 1.253, 7.894], [2.502, 7.285, 12.404], [0.942, 1.291, 5.548], [7.701, 0.554, 7.852], [5.988, 5.991, 8.846], [3.509, 1.893, 8.801], [6.87, 10.156, 11.332], [8.057, 7.331, 12.455], [4.248, 5.116, 14.389], [0.524, 9.231, 5.677], [5.618, 9.208, 11.788], [1.484, 10.38, 15.299], [1.582, 5.042, 11.132], [8.339, 3.732, 8.623], [2.842, 5.814, 11.812], [3.242, 3.494, 8.81], [4.696, 9.592, 7.367], [5.389, 7.23, 6.597], [7.774, 2.646, 6.248], [4.857, 0.524, 6.665], [4.173, 8.086, 7.274], [7.502, 4.627, 11.147], [3.883, 7.493, 8.768], [3.593, 0.827, 5.682], [8.274, 3.603, 10.214], [5.13, 1.958, 12.747], [9.559, 7.049, 11.979], [1.544, 5.079, 7.635], [6.196, 0.616, 5.767], [8.701, 1.148, 12.667], [8.334, 2.416, 17.398], [9.912, 7.391, 10.42], [0.556, 6.672, 5.909], [9.183, 0.368, 10.147], [5.752, 8.57, 13.264], [10.387, 0.167, 6.035], [2.803, 8.039, 6.414], [2.924, 4.26, 7.405], [7.994, 0.784, 11.26], [10.269, 0.291, 7.645], [4.856, 2.805, 21.384], [8.532, 1.239, 21.675], [6.146, 4.516, 22.722], [0.402, 0.657, 14.316], [1.871, 6.262, 23.698], [4.058, 4.742, 19.753], [1.521, 5.214, 15.152], [2.096, 6.35, 19.666], [0.46, 9.502, 18.608], [4.498, 2.811, 19.122], [3.179, 8.502, 17.108], [8.453, 7.962, 21.819], [9.556, 1.014, 23.476], [7.64, 10.006, 20.11], [2.201, 10.076, 19.057], [6.144, 1.016, 22.729], [8.342, 2.764, 23.823], [3.201, 8.014, 23.66], [7.034, 6.268, 22.103], [9.255, 5.203, 17.977], [5.808, 5.327, 13.824], [1.871, 9.76, 23.702], [4.146, 8.081, 21.896], [7.035, 2.765, 22.104], [1.077, 2.551, 20.048], [8.34, 6.258, 23.819], [6.891, 2.666, 20.0], [6.126, 8.586, 18.778], [0.01, 7.061, 16.479], [8.589, 8.496, 18.419], [9.558, 4.514, 23.464], [0.608, 10.032, 16.633], [7.267, 3.933, 16.705], [3.197, 1.012, 23.65], [0.12, 2.756, 22.76], [5.166, 6.341, 21.319], [7.034, 9.766, 22.107], [8.541, 4.453, 21.745], [2.695, 6.27, 21.794], [8.34, 9.76, 23.829], [0.119, 6.261, 22.763], [0.118, 9.76, 22.772], [6.144, 8.016, 22.73], [0.831, 4.509, 24.536], [4.224, 4.641, 21.887], [4.136, 0.886, 21.818], [4.054, 9.527, 18.614], [9.366, 5.037, 19.959], [10.394, 4.902, 16.227], [5.161, 0.085, 17.116], [9.556, 8.014, 23.472], [6.854, 7.151, 13.958], [3.199, 4.516, 23.648], [0.038, 2.976, 15.762], [5.485, 3.02, 17.348], [2.766, 9.748, 21.893], [10.358, 0.76, 19.422], [0.905, 4.731, 20.198], [2.221, 7.053, 16.153], [5.156, 9.703, 21.248], [0.831, 1.014, 24.545], [8.332, 1.428, 19.388], [2.258, 5.906, 17.753], [3.704, 7.758, 19.758], [9.593, 3.096, 19.71], [1.87, 2.761, 23.696], [0.83, 8.008, 24.544], [0.673, 7.66, 19.487], [8.502, 7.064, 17.017], [2.485, 2.719, 18.753], [7.489, 6.012, 20.087], [2.35, 2.459, 21.656], [4.326, 0.918, 19.66], [6.519, 0.113, 16.891], [7.638, 7.964, 15.509], [0.471, 1.045, 12.113], [1.446, 9.704, 11.912], [5.588, 6.448, 19.057], [6.671, 3.466, 12.787], [7.145, 2.96, 14.904], [1.907, 2.998, 14.511], [4.951, 1.643, 15.446], [8.95, 1.464, 15.338], [7.439, 10.494, 17.914], [2.568, 1.645, 12.675], [4.069, 3.647, 15.055], [0.515, 3.228, 12.841], [7.397, 9.276, 18.874], [6.921, 0.466, 15.647], [3.945, 6.44, 15.225], [6.738, 5.837, 17.31], [8.578, 5.232, 15.5]]}, "structure_after_r2SCAN": {"cell_angstrom": [10.5, 10.5, 30.0], "elements": "O O Si O Si Si Si O O O O Si O O O O O O O Si O Si O Si O Si Si O O Si O Si O O O O O Si O O Si O Si Si O O Si O O O O Si Si O O O Si O Si O O O O O O O O Si O Si Si O O O O O Hf O O Hf Hf Hf O O Hf O O O O O Hf O O Hf Hf Hf Hf O O O O O Hf O Hf O O O Hf O O O O O O O Hf Hf Hf Hf Hf O Hf Hf O O O O O O Hf O O Hf O O O Hf O O Hf O O O O B O Gd O Gd Gd O Gd Gd Gd O O O O B O O O O", "tags": "10101110010010010110101010010010010000111011101000000100111001110110001011212111111121122221121212111121122121122222111111212111111121111221111111111111111111111111", "positions_angstrom": [[3.703, 1.435, 10.302], [4.858, 1.587, 7.923], [4.957, 6.824, 9.793], [4.294, 5.002, 7.002], [0.348, 4.192, 11.63], [4.02, 1.085, 11.875], [1.566, 8.329, 12.801], [9.667, 4.363, 6.406], [8.791, 8.791, 8.549], [4.402, 10.011, 11.812], [9.619, 6.216, 8.069], [8.195, 3.984, 7.027], [4.155, 5.814, 10.74], [8.882, 0.385, 5.455], [7.023, 5.058, 6.67], [9.963, 3.358, 10.522], [2.601, 3.229, 6.19], [2.013, 8.719, 14.376], [7.518, 2.143, 10.642], [2.325, 1.642, 6.291], [3.456, 4.672, 12.925], [7.65, 1.052, 6.3], [0.024, 7.831, 12.952], [9.894, 7.629, 8.806], [2.902, 0.712, 15.343], [5.708, 5.776, 7.258], [1.197, 8.036, 6.53], [10.009, 5.41, 12.228], [0.794, 8.129, 8.127], [0.125, 5.529, 6.975], [5.69, 7.971, 10.63], [8.999, 10.402, 8.555], [2.305, 1.253, 7.894], [2.477, 7.059, 12.352], [0.942, 1.291, 5.548], [7.701, 0.554, 7.852], [5.988, 5.991, 8.846], [3.509, 1.893, 8.801], [6.981, 10.071, 11.343], [8.095, 7.136, 12.436], [4.368, 4.954, 14.274], [0.524, 9.231, 5.677], [5.73, 9.11, 11.776], [1.65, 10.18, 15.168], [1.705, 4.838, 11.003], [8.339, 3.732, 8.623], [2.911, 5.633, 11.739], [3.242, 3.494, 8.81], [4.696, 9.592, 7.367], [5.389, 7.23, 6.597], [7.774, 2.646, 6.248], [4.857, 0.524, 6.665], [4.173, 8.086, 7.274], [7.633, 4.583, 11.14], [3.883, 7.493, 8.768], [3.593, 0.827, 5.682], [8.352, 3.544, 10.198], [5.234, 1.834, 12.678], [9.608, 6.949, 11.955], [1.544, 5.079, 7.635], [6.196, 0.616, 5.767], [8.798, 1.081, 12.645], [8.484, 2.114, 17.212], [9.924, 7.365, 10.405], [0.556, 6.672, 5.909], [9.245, 0.334, 10.129], [5.851, 8.433, 13.227], [10.387, 0.167, 6.035], [2.803, 8.039, 6.414], [2.924, 4.26, 7.405], [8.067, 0.727, 11.257], [10.269, 0.291, 7.645], [5.05, 2.536, 21.092], [8.722, 0.971, 21.392], [6.336, 4.244, 22.414], [0.582, 0.461, 14.168], [2.061, 5.991, 23.39], [4.18, 4.471, 19.518], [1.664, 5.08, 14.918], [2.281, 6.072, 19.43], [0.668, 9.231, 18.425], [4.643, 2.561, 18.903], [3.286, 8.335, 16.915], [8.642, 7.69, 21.515], [9.746, 0.742, 23.168], [7.788, 9.771, 19.838], [2.383, 9.812, 18.915], [6.334, 0.744, 22.421], [8.532, 2.492, 23.515], [3.391, 7.742, 23.352], [7.224, 5.997, 21.795], [9.322, 4.85, 17.632], [5.921, 5.174, 13.719], [2.061, 9.488, 23.394], [4.348, 7.81, 21.612], [7.225, 2.493, 21.796], [1.254, 2.277, 19.778], [8.53, 5.986, 23.511], [7.114, 2.407, 19.738], [6.315, 8.316, 18.506], [0.146, 6.842, 16.325], [8.799, 8.237, 18.246], [9.748, 4.243, 23.155], [0.745, 9.834, 16.479], [7.492, 3.719, 16.57], [3.387, 0.74, 23.341], [0.31, 2.484, 22.452], [5.355, 6.066, 21.044], [7.225, 9.494, 21.799], [8.739, 4.203, 21.439], [2.886, 5.998, 21.511], [8.53, 9.488, 23.521], [0.309, 5.99, 22.455], [0.308, 9.488, 22.463], [6.334, 7.744, 22.422], [1.021, 4.237, 24.228], [4.423, 4.371, 21.616], [4.341, 0.612, 21.543], [4.229, 9.291, 18.412], [9.542, 4.732, 19.649], [10.455, 4.772, 15.834], [5.341, -0.188, 16.918], [9.746, 7.742, 23.164], [6.919, 6.994, 13.951], [3.389, 4.244, 23.34], [0.127, 2.831, 15.578], [5.701, 2.844, 17.196], [2.975, 9.475, 21.615], [10.536, 0.488, 19.199], [1.068, 4.454, 19.889], [2.359, 6.873, 15.977], [5.341, 9.428, 20.944], [1.021, 0.742, 24.237], [8.536, 1.149, 19.117], [2.534, 5.705, 17.522], [3.88, 7.497, 19.5], [9.779, 2.814, 19.438], [2.06, 2.489, 23.388], [1.02, 7.737, 24.235], [0.856, 7.361, 19.242], [8.64, 6.856, 16.848], [2.658, 2.433, 18.484], [7.661, 5.715, 19.768], [2.552, 2.205, 21.362], [4.508, 0.666, 19.396], [6.69, -0.187, 16.63], [7.793, 7.86, 15.417], [0.592, 0.891, 11.968], [1.577, 9.521, 11.767], [5.697, 6.167, 18.75], [6.819, 3.344, 12.762], [7.308, 2.756, 14.826], [2.057, 2.794, 14.423], [5.12, 1.458, 15.312], [9.1, 1.167, 15.207], [7.663, 10.188, 17.608], [2.666, 1.471, 12.624], [4.211, 3.511, 14.979], [0.629, 3.085, 12.738], [7.586, 9.02, 18.611], [7.032, 0.201, 15.375], [4.09, 6.32, 15.051], [6.897, 5.636, 16.998], [8.647, 5.117, 15.153]]}, "run_times": ["melt and quench of 2 cells with the learned potential PET-MAD, 64 runs (164 atoms): 2,567 to 9,556 s each on 4 vCPUs (AMD EPYC, Intel Xeon).", "r²SCAN relaxation in VASP, 128 runs (164 atoms): 756 to 5,720 s each on 16 vCPUs (AMD EPYC, Intel Xeon).", "HSE06 single point in VASP, 4 runs (164 atoms): 1,456 to 2,248 s each on 16 vCPUs (AMD EPYC, Intel Xeon)."]}